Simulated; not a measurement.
{"formula": "Cu3Si", "space_group": "P6_3/mmc", "property": "Bader charges", "method": {"name": "r²SCAN, with Bader's analysis of the density", "program": "our DFT code", "known_error": "In our tests on over 100 crystals, our DFT code's and VASP's mean charges of an element differed by 0.01 e in the median, and by about 0.3 e at most, in perchlorates, where our DFT code's match a calculation with all the electrons."}, "notes": ["Sites are numbered by element in the order of the structure's list, and are given only where an element's atoms differ by 0.05 e or more.", "A Bader charge is not an oxidation state: in a salt it's usually smaller, and in an alloy it also counts how the atoms share the space.", "Our own script averages the atoms' charges, and gives any maximum of the density on a bond between two like atoms of a non-metal or metalloid to those atoms.", "Electrons between the atoms, as in an electride, count as an atom's unless the density has a maximum there."], "caution": "The crystal's structure or ground state is in some doubt; see the notes after the results.", "structure": {"cell": {"a": 3.996, "c": 7.207}, "sites": [["Cu", "2b", 0, 0, 0.25], ["Cu", "4f", "1/3", "2/3", 0.5806], ["Si", "2c", "1/3", "2/3", 0.25]], "relaxed_in": "r²SCAN", "starting_structure": "a calculated one from the Alexandria database"}, "values": {"mean_charges_e": {"Cu": -0.02, "Si": 0.06}, "charges_of_unlike_sites_e": {"Cu1": -0.15, "Cu2": 0.05}, "mean_basin_volumes_Å3": {"Cu": 12.3, "Si": 13.0}}, "ground_state": {"method": "r²SCAN", "program": "our DFT code", "energy_above_hull_meV_per_atom": 56, "magnetic_order": "none"}, "notes_on_the_results": {"notes": ["The remaining notes are on the crystal's structure and ground state.", "Another structure of this formula, one built by analogy in space group Pmmn, lies 44 meV per atom below the crystal."]}, "run_times": {"this_property": ["Our DFT code, r²SCAN single point with Bader charges (8 atoms, 1,008 k-points): 20 s on 4 vCPUs (AMD EPYC)."]}}